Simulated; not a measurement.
{"property": "capture of carriers at a defect's level", "host": "Hf₀.₅Zr₀.₅O₂ in hafnia's polar orthorhombic form, with Hf and Zr in alternate (001) planes", "formula": "HfZrO4", "space_group": "Pc", "defect": "Al on a site of Zr next to C on a site of O", "symbol": "Al_Zr–C_O", "level": "(+1/0)", "lies_on": "site 1 of O's 4 kinds (1 Hf and 2 Zr at a mean 2.11 Å in the crystal)", "method": "Every value is calculated by DFT, and not measured, in our plane-wave PAW DFT code. Each is under its method's name: the screened hybrid HSE06; DD-r²SCAN, which is r²SCAN with a share of 1/ε∞ = 0.205 of unscreened exact exchange; the middle-range hybrid HISS; or plain r²SCAN, whose gap is too narrow. The cell has 144 sites, on r²SCAN's lattice, with one mean-value k-point and smooth cutoffs centred on 510 eV (HSE06 and HISS) and 540 eV (DD-r²SCAN and r²SCAN). Each charge's start came from a search of many sites, shapes and spins in r²SCAN and HSE06, on an earlier build. HSE06 relaxed those starts. To find two states that a downhill path joins, one charge's structure is then given the other charge and relaxed. Each method relaxed both states at those spins, and followed each along the line through the minima, with closed shells kept unpolarised. Lower electronic states were searched for at both minima's structures, and not at the other points. The points take a looser SCF tolerance than the default, which moved a test's energy by under 0.2 meV. Where the carrier leaves its orbital on the defect, the difference of the two curves is extended as a straight line. Levels have Kumagai and Oba's correction (Phys. Rev. B 89, 195205), and count from that method's own band edges. The ions beyond the cell are added, as a second vibration that a point charge displaces, to the relaxation energies, Huang–Rhys factors, light, barriers and cross-sections. Cross-sections follow Alkauskas, Yan and Van de Walle (Phys. Rev. B 90, 075202), on each method's anharmonic curves. All take HSE06's electron–phonon coupling with the bands within 26 meV of the edge, uncorrected for the cell's charge, and a point charge's Sommerfeld factor at HSE06's harmonic mean mass. That analysis is by our own code. There is no spin–orbit coupling, dispersion term, vibrational entropy or narrowing of the gap by vibrations.", "lab_check": {"result": "This kind missed most of the marks that were set before it was compared with measurements. Only its levels passed. The figures are HSE06's, mostly for Si, Ge and GaN, and no gate oxide or silicon nitride was checked.", "levels": "Passed in HSE06 and DD-r²SCAN, and missed in the other two. 55 of 57 were found, and missed by 0.13 eV on average (10% of the gap), and by up to 0.67. DD-r²SCAN's missed by 0.13, HISS's by 0.18 and r²SCAN's by 0.28. Differences within a host missed by 0.14 eV, which is 90% of their mean size, though those over 0.2 eV had the right sign in 93% of pairs. The only three in oxides (Ga₂O₃ and ZnO) were all about 0.4 eV too shallow (34 to 71% of their depth). HSE06's gaps of GaN and AlN are 8% too narrow, and the other hybrids' 5 to 16% too wide. Oxides' gaps may be further off.", "relaxation_energies": "Missed. 20 were too large by 0.17 eV on average (53% of the measured mean), as an offset and not a factor, and the other hybrids' were larger still. In GaN about 0.07 eV of that comes from how the measured ones are defined. Changes within a host were good to 28%, and those over 0.1 eV had the right sign in 96% of pairs. Ten phonon energies were 37% too low, largely as they leave out the ions beyond the cell.", "light": "Missed. All 16 energies were too low, by 0.45 eV on average (17%; DD-r²SCAN's missed by 12% and HISS's by 11%) and by up to 1.3 in ZnO, though changes over 0.2 eV within a host all had the right sign. Ten widths in GaN were within 11% on average, but their order was unreliable.", "cross_sections": "Missed badly. 30 of 44 got a value. The 16 that release under three times their relaxation energy were off by a median factor of 10, and by up to 10⁵. The other 14 were off by a median factor of about 6,000, and by up to 10¹⁰ or more, nearly all too low, as were all 7 at attractive centres.", "barriers": "Missed. The cross-sections' own had a value for only 11, which missed by 0.02 eV on average, or as much as their size. Of the 16 classical barriers on the curves, 8 were under 0.1 eV, and the rest were 0.12 to 2.3 eV. So a high barrier or a small cross-section here doesn't show that the real capture is slow."}, "known_error": "A random sample, of 69 levels of 25 defects, was repeated in HSE06 in a cell about twice as large, at one k-point. In gaps over 2 eV the levels moved by 0.3% of the gap on average, the relaxation energies by 1.5% of their mean and the barriers by 5% of theirs. In narrower gaps those were 1.3%, 7% and 27%, the last mostly in a few cases. Cross-sections typically moved under twofold, but at worst by over 10⁵ (in Ge). By the later, fuller set of those repeats, about one in nine distances between the minima, and one in seven Huang–Rhys factors, moved by 10% or more. Searching 26 crossings in all coordinates changed their barriers by about 20% of their mean, and lowered 5 by over 0.1 eV. In a small cell, VASP's HSE06 repeated 172 sums of the two relaxation energies to 0.3% of their mean in the wider gaps, and to 0.5% in the narrower. In one more it ended in another electronic state, and was 55% higher. A barrier that rests on an extended curve is rough. Searching 61 defects again, with three times the random moves, found a lower state at 7 of their 183 stable charges (4%).", "definitions": "Q is the mass-weighted distance along the straight line from the higher charge's minimum (x = 0) to the lower's (x = 1). A charge's relaxation energy is its energy at the other's structure above its own minimum. Its phonon energy is from the cell's curvature along Q about that minimum, and its Huang–Rhys factor counts the phonons in its relaxation. A barrier on the curves is the least classical energy at which the two states meet, with the carrier at its band's edge. Tunnelling or a crossing off the line can make a real activation energy far lower, and a repulsive centre's field adds to it. Marcus's is (released − λ)²/4λ, for the mean relaxation energy λ, where the two are within twofold. A capture is inverted if it releases more than the final charge's relaxation energy. Light's energies are vertical ones, between the level and that band's edge. They're given where they lie in the gap and both charges keep the carrier on the defect, and don't show that it glows. A width is at half height, for a Gaussian. It takes one vibration along the line for all those in the cell, and so is narrower than they would give wherever soft and stiff ones both take part. A cross-section is for direct capture by many phonons alone, into one final structure, and is the coefficient over √(3kT/m), with the density-of-states mass. It leaves out capture through excited or hydrogen-like states, other vibrations, Auger capture and light, so a real one can be far larger. The carrier is taken to be in its band, though many oxides trap holes by themselves. A host's atom between the sites, with an empty site beside it, has sometimes just swung aside by about 1 Å, with its bonds whole. A small v is a vacancy.", "notes_with_values_in_HSE06_unless_they_name_another_method": ["In this host HSE06 traps a hole with no defect, about 0.35 eV from its band's edge. So a defect binds one only by as much as its level is deeper than that.", "Some of these results are doubtful; see the notes after them."], "band_gap_eV": {"HSE06": 5.62, "DD-r²SCAN": 6.33, "HISS": 6.49, "r²SCAN": 4.47}, "level_above_valence_band_eV": {"HSE06": 3.15, "DD-r²SCAN": 3.39, "HISS": 3.72, "r²SCAN": 2.29}, "distance_between_the_minima_u½Å": {"HSE06": 2.52, "DD-r²SCAN": 2.37, "HISS": 2.35, "r²SCAN": 4.08}, "longest_move_of_an_atom_Å": {"HSE06": 0.17, "DD-r²SCAN": 0.17, "HISS": 0.16, "r²SCAN": 0.43}, "part_of_each_relaxation_energy_from_ions_beyond_the_cell_eV": 0.29, "states": [{"charge": 1, "net_spin_μB": 0, "structure_in_HSE06": "One Al lies 0.63 Å from a 7-fold site of Zr, with 3 O at 1.76 to 1.82 Å and 1 C at 1.98 Å. One C lies between the sites, with 1 O at 1.32 Å, 1 Al at 1.98 Å and 1 Hf at 2.40 Å. A 3-fold site of O is empty, 2.44 Å from the Al and 1.20 Å from the C. Those two atoms are 1.98 Å apart.", "relaxation_energy_eV": {"HSE06": 1.23, "DD-r²SCAN": 1.27, "HISS": 1.32, "r²SCAN": 1.18}, "phonon_energy_meV": {"HSE06": 38, "DD-r²SCAN": 41, "HISS": 42, "r²SCAN": 28}, "Huang_Rhys_factor": {"HSE06": 29.0, "DD-r²SCAN": 27.0, "HISS": 28.0, "r²SCAN": 35.0}}, {"charge": 0, "net_spin_μB": 1, "structure_in_HSE06": "One Al lies 0.68 Å from a 7-fold site of Zr, with 3 O at 1.77 to 1.85 Å and 1 C at 1.94 Å. One C lies between the sites, with 1 O at 1.47 Å, 1 Al at 1.94 Å and 1 Hf at 2.31 Å. A 3-fold site of O is empty, 2.37 Å from the Al and 1.03 Å from the C. Those two atoms are 1.94 Å apart.", "relaxation_energy_eV": {"HSE06": 1.18, "DD-r²SCAN": 1.21, "HISS": 1.25, "r²SCAN": 1.21}, "phonon_energy_meV": {"HSE06": 33, "DD-r²SCAN": 36, "HISS": 37, "r²SCAN": 23}, "Huang_Rhys_factor": {"HSE06": 30.0, "DD-r²SCAN": 29.0, "HISS": 30.0, "r²SCAN": 44.0}}], "electron_capture": {"reaction": "Al_Zr–C_O(+1) + e⁻ → Al_Zr–C_O(0)", "centre": "attractive", "energy_released_eV": {"HSE06": 2.47, "DD-r²SCAN": 2.94, "HISS": 2.77, "r²SCAN": 2.18}, "Marcus's_barrier_eV": {"HSE06": 0.33, "DD-r²SCAN": 0.59, "HISS": 0.43, "r²SCAN": 0.2}, "emitted_light_eV": {"HSE06": 1.29, "DD-r²SCAN": 1.73, "HISS": 1.52, "r²SCAN": 0.97}, "its_width_at_0_K_eV": {"HSE06": 0.54, "DD-r²SCAN": 0.56, "HISS": 0.58, "r²SCAN": 0.47}, "absorbed_light_that_frees_the_carrier_eV": {"HSE06": 3.7, "DD-r²SCAN": 4.21, "HISS": 4.09, "r²SCAN": 3.36}, "doubts_on_the_cross_section": "An attractive centre often captures much faster through its hydrogen-like states.", "direct_multiphonon_cross_section_at_300_K_cm²": {"HSE06": 2.7e-18, "DD-r²SCAN": 6.1e-21, "HISS": 2.4e-19}, "its_range_among_the_hybrids_in_decades": 2.6, "in_HSE06": {"coupling_eV_per_u½Å": 0.013, "coupling_taken_at": "Al_Zr–C_O(0)", "Sommerfeld_factor_at_300_K": 9.2, "coefficient_at_300_K_cm³_per_s": 2.4e-11, "cross_section_cm²": {"150 K": 1.2e-18, "450 K": 8.6e-18}, "its_activation_energy_near_300_K_eV": 0.06}}, "hole_capture": {"reaction": "Al_Zr–C_O(0) + h⁺ → Al_Zr–C_O(+1)", "centre": "neutral", "energy_released_eV": {"HSE06": 3.15, "DD-r²SCAN": 3.39, "HISS": 3.72, "r²SCAN": 2.29}, "Marcus's_barrier_eV": {"HSE06": 0.78, "DD-r²SCAN": 0.93, "HISS": 1.16, "r²SCAN": 0.25}, "emitted_light_eV": {"HSE06": 1.92, "DD-r²SCAN": 2.12, "HISS": 2.41, "r²SCAN": 1.11}, "its_width_at_0_K_eV": {"HSE06": 0.55, "DD-r²SCAN": 0.57, "HISS": 0.59, "r²SCAN": 0.45}, "absorbed_light_that_frees_the_carrier_eV": {"HSE06": 4.33, "DD-r²SCAN": 4.6, "HISS": 4.97, "r²SCAN": 3.49}, "direct_multiphonon_cross_section_at_300_K_cm²": {"HSE06": 2.2e-23, "DD-r²SCAN": 1.4e-24, "HISS": "under 1e-24"}, "in_HSE06": {"coupling_eV_per_u½Å": 0.007, "coupling_taken_at": "Al_Zr–C_O(+1)", "Sommerfeld_factor_at_300_K": 1.0, "coefficient_at_300_K_cm³_per_s": 1.6e-16, "cross_section_cm²": {"150 K": 1.2e-24, "450 K": 4e-22}, "its_activation_energy_near_300_K_eV": 0.16}}, "agreement_between_methods": {"the_level_lies": {"in the gap's upper half": "HSE06, DD-r²SCAN, HISS and r²SCAN"}, "the_lower_barrier_on_the_curves_is": {"the electron's": "HSE06, DD-r²SCAN, HISS and r²SCAN"}, "the_electron's_capture_is": {"inverted": "HSE06, DD-r²SCAN, HISS and r²SCAN"}, "the_hole's_capture_is": {"inverted": "HSE06, DD-r²SCAN, HISS and r²SCAN"}, "range_of_λ_among_the_hybrids_as_percent_of_its_mean": 6}, "atoms_in_HSE06": {"orbital_that_takes_the_carrier": "By Löwdin's projections at x = 0.5 and one k-point, which can make like atoms differ, it has 66% on C1 (mostly p) and 8% on O1 (mostly p), and 1% on the half of the atoms that is furthest from the defect.", "bonds_and_near_distances_that_change_most_Å_from_+1_to_0": ["O1–C1 1.319 → 1.471", "Zr2–O6 3.147 → 3.009", "Hf2–O1 2.325 → 2.214", "O1–Hf1 2.942 → 2.842", "Hf1–C1 2.397 → 2.310", "O11–Hf2 2.167 → 2.238"], "columns": "atom | place at x = 0, in Å from the defect's middle | move to x = 1, in Å | moments at x = 0 and 1, in μB | Bader charges likewise", "nearest_atoms": ["Al1 | -0.20 1.07 0.93 | 0.03 -0.13 0.06 | 0.00 0.05 | 2.52 2.50", "C1 | -0.44 -0.28 -0.52 | 0.15 -0.06 0.05 | 0.00 0.61 | -0.13 -0.79", "O1 | -1.76 -0.29 -0.53 | 0.01 -0.01 -0.06 | 0.00 0.08 | -1.33 -1.27", "O2 | 1.17 1.93 1.61 | 0.01 -0.03 0.00 | 0.00 0.00 | -1.52 -1.52", "O3 | -0.77 -0.07 2.22 | 0.01 0.01 0.15 | 0.00 0.01 | -1.49 -1.50", "O4 | -1.43 2.24 1.59 | 0.01 -0.06 -0.03 | 0.00 0.00 | -1.50 -1.50", "Hf1 | 0.04 -1.79 -2.31 | -0.01 0.04 0.04 | 0.00 0.03 | 2.70 2.69", "O5 | 1.38 -2.90 -0.94 | 0.01 -0.06 -0.01 | 0.00 0.01 | -1.40 -1.40", "Zr1 | 2.56 -1.82 0.40 | -0.06 0.01 -0.02 | 0.00 0.02 | 2.71 2.71", "O6 | -0.82 -0.09 -3.02 | -0.04 -0.05 -0.11 | 0.00 0.03 | -1.35 -1.36", "O7 | -1.36 2.30 -1.01 | -0.04 0.07 -0.04 | 0.00 0.01 | -1.40 -1.37", "O8 | 3.17 -0.10 -0.43 | -0.01 0.01 0.01 | 0.00 0.00 | -1.37 -1.37", "O9 | 1.80 -0.73 2.04 | 0.01 -0.01 0.04 | 0.00 0.01 | -1.39 -1.40", "O10 | -1.26 -2.83 -0.96 | 0.00 -0.04 -0.01 | 0.00 0.01 | -1.38 -1.38", "Hf2 | -2.52 1.00 -2.30 | 0.05 -0.03 0.05 | 0.00 0.02 | 2.78 2.79", "Zr2 | -2.84 -1.76 -4.76 | 0.01 0.02 0.01 | 0.00 0.00 | 2.75 2.74", "O11 | -4.08 1.91 -3.49 | 0.00 0.00 0.01 | 0.00 0.00 | -1.38 -1.39"]}, "curves_in_HSE06": {"columns": "x | Q in u½Å | the cell's energy in eV above its own minimum, of Al_Zr–C_O(+1) | of Al_Zr–C_O(0). Brackets mark a point that the curve leaves out, as one charge's electrons are changing their state there or before it, and a dash one that wasn't obtained.", "points": ["-1.44 | -3.63 | 2.610 | –", "-1.08 | -2.72 | 1.414 | (3.726)", "-0.73 | -1.83 | 0.616 | 2.738", "-0.37 | -0.93 | 0.153 | 1.712", "0.00 | 0.00 | 0.000 | 0.894", "0.25 | 0.63 | 0.065 | 0.495", "0.50 | 1.26 | 0.251 | 0.217", "0.75 | 1.89 | 0.547 | 0.053", "1.00 | 2.52 | 0.942 | 0.000", "1.40 | 3.54 | 1.768 | 0.133", "1.86 | 4.69 | 2.939 | 0.590", "2.34 | 5.89 | 4.376 | 1.391", "2.85 | 7.18 | 6.077 | 2.593"]}, "host_crystal": {"primitive_cell_Å": ["0.0000 5.0511 0.0000", "-0.0077 0.0000 5.0781", "5.2654 0.0000 -0.0080"], "supercell_matrix": [[-2, 1, -1], [1, -2, -1], [-1, -2, 1]], "nearest_image_Å": 12.5, "means_over_directions_in_r²SCAN": {"optical_permittivity": 4.88, "static_permittivity": 23.6, "mean_longitudinal_optical_phonon_meV": 83}, "masses_of_one_band_and_valley_in_HSE06": {"electron": {"density_of_states": 1.8, "harmonic_mean": 1.8}, "hole": {"density_of_states": 2.5, "harmonic_mean": 1.7}}}, "notes_on_the_results": {"notes_with_values_in_HSE06_unless_they_name_another_method": ["This Al_Zr–C_O(+1) lies 0.21 eV above the lowest that was found at that charge, which lies on site 4 of O's 4 kinds (2 Hf and 2 Zr at a mean 2.19 Å in the crystal). The level between the two charges' lowest states, which needs a change of site, is at 3.36 eV from the valence band's edge.", "In Al_Zr–C_O(+1), C has left its site.", "Al_Zr–C_O(+1) is never the lowest charge (a negative U), by at least 0.03 eV: +2 and 0 are equal at 3.39 eV from the valence band's edge, though their lowest states and its own aren't all on one kind of site.", "At its own structure Al_Zr–C_O(+1) has a lower electronic state than the one whose values are given: by 0.03 eV in DD-r²SCAN (net spin 0 μB).", "At the other charge's structure Al_Zr–C_O(+1) has a lower electronic state than the one whose values are given: by 0.06 eV in DD-r²SCAN (net spin 0 μB).", "In Al_Zr–C_O(0), C has left its site.", "In r²SCAN an atom ended over 0.25 Å from its start, so the values are for another structure than HSE06's."]}, "run_times": ["HSE06 relaxation and search for lower electronic states in our DFT code, 4 runs (144 atoms): 28 to 35 s each on one H100.", "HSE06 in our DFT code: both charges' relaxations, the points of both curves, and the searches for lower electronic states (144 atoms): 276 s on one H100.", "HSE06 relaxation of the perfect supercell, and band edges in the primitive cell, in our DFT code (144 atoms): 24 s on one H200.", "HSE06 electron–phonon couplings with the band edges in our DFT code (144 atoms): 138 s on one H100.", "DD-r²SCAN in our DFT code: both charges' relaxations, the points of both curves, and the searches for lower electronic states (144 atoms): 769 s on one H100.", "DD-r²SCAN relaxation of the perfect supercell, and band edges in the primitive cell, in our DFT code (144 atoms): 24 s on one H200.", "HISS in our DFT code: both charges' relaxations, the points of both curves, and the searches for lower electronic states (144 atoms): 514 s on one H100.", "HISS relaxation of the perfect supercell, and band edges in the primitive cell, in our DFT code (144 atoms): 34 s on one H200.", "r²SCAN in our DFT code: both charges' relaxations, the points of both curves, and the searches for lower electronic states (144 atoms): 1,541 s on 32 vCPUs (AMD EPYC 9755).", "r²SCAN relaxation of the perfect supercell, and band edges in the primitive cell, in our DFT code (144 atoms): 17 s on 32 vCPUs (AMD EPYC)."]}